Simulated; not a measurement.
{"formula": "Y3GeS2", "space_group": "Immm", "property": "electric field gradients and quadrupole couplings", "method": {"name": "r²SCAN", "program": "dft", "known_error": "In our tests on 74 crystals, 83 quadrupole couplings of various elements lay typically 10% from the measured ones, and within 25% four times in five, though small ones can be far off."}, "notes": ["The gradients are for atoms at rest. Vzz is the tensor's principal value of largest size. A coupling is the size of eQVzz/h, for the isotope's tabulated quadrupole moment Q (Stone, IAEA, INDC(NDS)-0833, 2021). A site's number counts its element's sites in the structure's order."], "caution": "Some of these results are doubtful; see the notes after them.", "values": {"sites": {"Y1": {"Vzz_1e21_V_per_m2": -9.36, "asymmetry": 0.06}, "Y2": {"Vzz_1e21_V_per_m2": 4.42, "asymmetry": 0.25}, "Ge": {"Vzz_1e21_V_per_m2": 1.82, "asymmetry": 0.64, "isotope": "73Ge", "quadrupole_coupling_size_MHz": 8.63, "highest_NQR_line_MHz": 1.39}, "S": {"Vzz_1e21_V_per_m2": 0.67, "asymmetry": 0.2, "Vzz_axis": "along a", "isotope": "33S", "quadrupole_coupling_size_MHz": 1.13, "highest_NQR_line_MHz": 0.566}}}, "structure": {"cell": {"a": 4.019, "b": 5.655, "c": 12.005}, "sites": [["Y", "2a", 0, 0, 0], ["Y", "4i", 0, 0, 0.3346], ["Ge", "2d", 0.5, 0, 0.5], ["S", "4j", 0.5, 0, 0.167]], "relaxed_in": "r²SCAN", "starting_structure": "a calculated one from the Alexandria database"}, "ground_state": {"method": "r²SCAN", "program": "dft", "energy_above_hull_meV_per_atom": 0, "magnetic_order": "none"}, "notes_on_the_results": {"notes": ["At S, a coarser mesh of k-points changes the gradient by 6%.", "By Löwdin's projections, S's p orbital along the axis of Vzz holds 1.59 electrons, and the two across it 1.59 each on average. These counts move charge from anions to cations, so they compare only between sites with like neighbours, and to about 0.03 electron. In our tests an imbalance of under 0.2 electron followed the gradient poorly.", "At Y1, Y2 and Ge, a coarser mesh of k-points may change the gradient by up to a quarter, or by 0.04 × 10²¹ V/m² where it is small."]}, "run_times": {"this_property": ["r²SCAN single point with electric field gradients, 2 runs (6 atoms): 9 s (1,536 k-points) and 12 s (3,000 k-points) on 16 vCPUs (AMD EPYC).", "r²SCAN single point (6 atoms, 576 k-points): 14 s on 4 vCPUs (AMD EPYC).", "Together these used 6.5 vCPU-minutes."]}}